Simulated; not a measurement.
{"property": "core-level binding energies and their shifts (XPS)", "surface": "hydroxylated wurtzite ZnO(0001), with 5.6 bridging OH per nm²", "species": "PH3 (phosphine), adsorbed whole. Its P is bonded to 1 Zn of the surface. Within the slab 1 Zn–O bond opened.", "structure_from": "r²SCAN+rVV10 in our DFT code relaxed it, after a search with a learned potential. It's the lowest structure found in which the adsorbate stays whole, and its reactions, which may lead lower, weren't searched for. In that functional it lies at -0.49 eV from the clean slab and the free adsorbate.", "series": ["Core levels after adsorption of the hydrides of Si, P, S and Cl on hydroxylated wurtzite ZnO(0001), with 5.6 bridging OH per nm², changing the element", "Core levels after adsorption of the hydrides of group 15 on hydroxylated wurtzite ZnO(0001), with 5.6 bridging OH per nm², changing the element", "Core levels after adsorption of PH3 on hydroxylated (0001) faces of semiconductors, changing the compound", "Core levels after adsorption of PH3 on hydroxylated crystalline oxides, changing the oxide"], "slab": "The slab was cut from the bulk crystal, with 4 bilayers, of which the lowest 2 are held. It has one OH for every two top Zn, at places that were sought with the learned potential PET-MAD and ranked in r²SCAN+rVV10. Its back has H on half of the O, which fills its bands. Here its cell has 15 H, 54 O, 48 Zn and P in all, on 1.08 nm², which makes 0.92 of the added species per nm². The slab is undoped, so the field of the crystal's spontaneous polarisation isn't screened by carriers.", "definition": "A binding energy is the energy that takes one electron out of that atom's core shell, with the other electrons relaxed and the nuclei held, as in the main line of an X-ray photoelectron spectrum (XPS). It counts from the clean face's vacuum level, with the substrate's own lines held where they are on the clean face, as spectra are aligned in practice. A measured spectrum counts from the sample's Fermi level, and so lies several eV lower, so it's the distances between the lines here, the substrate's included, that compare with one. A shift is this line less the other, so that a positive one is a higher binding energy. Its initial-state part is the change in the depth of the shell's Kohn–Sham level without a hole, and its final-state part is the rest, which is negative where the hole is better screened. Satellites, multiplets and vibrations are left out.", "method": "Plane-wave PAW DFT in VASP 6.6.1, in r²SCAN, HSE06 and PBEsol, all on that one structure, with a cutoff of 450 eV, real-space projectors, Gaussian smearing of 0.05 eV, the Γ point, and the Coulomb kernel cut off across the vacuum. The PAW files are H, O, Zn and P_GW. Each energy is the difference of two self-consistent total energies, with and without the hole (ΔSCF). The hole is spherical and has no spin, and the rest of the core is frozen. The runs have no spin. The electron leaves the slab. Our own classical correction turns the thin slab, with a hole in every cell, into a thick solid with one hole. It treats the hole as a charge in a layered dielectric (after Komsa and Pasquarello, Phys. Rev. Lett. 110, 095505, 2013), whose permittivity is the slab's own answer to a field in r²SCAN. With a hole the bands' fillings are held, with few or no empty bands, so VASP's warnings of too few bands and of their order are expected. The energy is minimised until a step gains under 3 meV, or for at most 16 steps (twice, if those still gain over 30), in PBEsol from the ground state's orbitals, and then in each other functional from the last one's. That aims at the state which grows out of the ground state, though where the hole pulls an empty level down, electrons can drift into it. Charges are Bader's, from critic2, and count the hole's own. They're only a rough guide to a shift, since a hole makes its atom's basin swell, and the border between two atoms of one element moves easily. So a species' gain of Bader electrons overstates what the hole draws from the slab, most of all where its atom is bonded to the surface. A bond here is a distance within about 0.4 Å of the sum of two covalent radii.", "scale": "The calculation gives only differences, so each functional is made to match one measured line of each element, which no shift depends on: P 2p3/2 at 137.04 eV in PH3 gas (our estimate from the 136.87 eV of Perry et al., 1974, on a later calibration); Zn 2p3/2 at 1021.8 eV from the Fermi level in zinc (as given by the X-Ray Data Booklet), with HSE06 made to match r²SCAN on ZnMe2 gas instead; O 1s at 539.9 eV in H2O gas (as given by Ozaki et al., 2016). ", "known_errors": "Our lab check was on OH, water and small molecules on oxides, half of them on TiO₂. r²SCAN missed 14 measured shifts between two lines of one element in one sample by 0.30 eV on average, or 11% of their mean size (HSE06 by 0.31 eV and PBEsol by 0.29 eV), and by 1.1 at most, and had the right sign in 14 of the 14 of 0.2 eV or more. It missed 4 distances between lines of unlike elements by 0.34 eV on average, or 0.16% (HSE06 by 0.26 eV and PBEsol by 0.53 eV), and by 0.5 at most. That met our own marks. It had no case like this one, with such a species on this sort of substrate, so these values' errors may be larger. The scale of Zn is set in a metallic crystal, and carries over to other materials less well. On such scales r²SCAN's binding energies of gases were off from measurements by -0.1 to +0.1 eV for Sn, -1.2 to -0.3 eV for Ti, -1.1 to -0.3 eV for Cr, +0.3 to +0.4 eV for Fe and +0.2 to +0.9 eV for Co (at most 0.3%), and no other element was tested. A distance between such a line and another element's has that error too, and shifts between like compounds should be surer. On the molecules by which we chose the PAW files, r²SCAN's shifts differed on average from those of all-electron PySCF, whose whole core relaxes, by 0.25 eV for P (7%; 6 molecules; 0.10 eV in the final-state part alone), 0.14 eV for Zn (6%; 3 molecules; 0.29 eV in the final-state part alone) and 0.03 eV for O (2%; 8 molecules; 0.05 eV in the final-state part alone). In tests on a few insulators and semiconductors, a line moved by 0.03 eV on average and 0.16 at most with the holes twice as far apart, at the same coverage (21 holes, in PBEsol); by 0.03 eV on average and 0.10 at most with a thicker slab (9 holes, in PBEsol); by 0.01 eV on average and 0.08 at most with a finer k-mesh (15 holes, in PBEsol); by 0.03 eV on average and 0.13 at most with a cutoff of 600 eV and exact projectors (9 holes, in r²SCAN). Between our thin slabs of one compound, the distance of the substrate's own lines from each other varies by up to about 0.4 eV (0.7 in SrTiO₃). No shift of a surface species from a free molecule was checked against measurements, and such a one also has the error of the face's vacuum level. The lines are for this coverage, and include the field of the species in the other cells. In three PBEsol tests outside metals, a quarter of the coverage moved a line by 0.14 to 0.37 eV, or 14 to 27% of the species' change to the vacuum level. A line also depends on its structure: bonds 0.02 Å shorter moved one molecule's Hf 4f by 0.22 eV.", "substrate": {"about": "Its own lines are of a hole on one atom near the clean slab's middle, which is only 5 Å under its outermost atoms, moved by their initial-state shifts to the mean of that element's atoms there.", "doubt": "This polar slab has a field of its own, which tilted the inner levels by about 0.14 eV a bilayer in a PBEsol test of one ending. That lowers the top's lines against the substrate's own by roughly 0.2 eV, which isn't taken out, and can be most of a shift.", "binding_energy_eV": {"Zn 2p3/2": {"r²SCAN": 1024.07, "HSE06": 1024.06, "PBEsol": 1024.09}, "O 1s": {"r²SCAN": 533.28, "HSE06": 533.11, "PBEsol": 533.52}}, "standard_deviation_of_those_atoms'_levels_in_r²SCAN_eV": {"Zn": 0.13, "O": 0.07}, "electronic_permittivity_in_the_slab's_middle_in_r²SCAN": 4.6, "change_of_the_vacuum_level_from_the_clean_face's_in_r²SCAN_eV": -0.1}, "lines": [{"line": "P 2p3/2", "atom": "P1", "which_is": "P in PH3, bonded to 3 H, and to Zn of the surface", "atoms_like_it_with_itself": 1, "bond_lengths_ang": {"H": [1.41, 1.41, 1.43], "surface Zn": [2.44]}, "height_over_the_clean_face's_outermost_heavy_atom_ang": 1.1, "binding_energy_eV": {"r²SCAN": 135.22, "HSE06": 135.34, "PBEsol": 135.07}, "shifts": [{"from": "free PH3's P bonded to 3 H", "eV": {"r²SCAN": -1.82, "HSE06": -1.7, "PBEsol": -1.97}, "initial-state_part_in_r²SCAN_eV": 0.13, "final-state_part_in_r²SCAN_eV": -1.95}], "in_r²SCAN": {"bader_charge_without_and_with_the_hole_e": [1.55, 0.38], "species'_gain_of_bader_electrons_with_the_hole": 0.32, "correction_for_the_hole's_images_already_included_eV": 3.13}}, {"line": "Zn 2p3/2", "atom": "Zn2", "which_is": "surface Zn bonded to 3 O, and to P of the species", "atoms_like_it_with_itself": 1, "bond_lengths_ang": {"O": [1.93, 1.93, 1.94], "species P": [2.44]}, "height_over_the_clean_face's_outermost_heavy_atom_ang": -1.4, "binding_energy_eV": {"r²SCAN": 1024.52, "HSE06": 1024.56, "PBEsol": 1024.51}, "shifts": [{"from": "the substrate's own line", "eV": {"r²SCAN": 0.45, "HSE06": 0.5, "PBEsol": 0.42}, "initial-state_part_in_r²SCAN_eV": 0.69, "final-state_part_in_r²SCAN_eV": -0.24}], "in_r²SCAN": {"bader_charge_without_and_with_the_hole_e": [1.19, 1.75], "correction_for_the_hole's_images_already_included_eV": 2.85}}, {"line": "O 1s", "atom": "O3", "which_is": "surface O bonded to H and 2 Zn", "atoms_like_it_with_itself": 1, "bond_lengths_ang": {"H": [0.96], "Zn": [2.11, 2.11]}, "height_over_the_clean_face's_outermost_heavy_atom_ang": 0.3, "binding_energy_eV": {"r²SCAN": 534.47, "HSE06": 534.43, "PBEsol": 534.54}, "shifts": [{"from": "the substrate's own line", "eV": {"r²SCAN": 1.2, "HSE06": 1.32, "PBEsol": 1.01}, "initial-state_part_in_r²SCAN_eV": 0.26, "final-state_part_in_r²SCAN_eV": 0.94}], "in_r²SCAN": {"bader_charge_without_and_with_the_hole_e": [-1.26, -0.82], "correction_for_the_hole's_images_already_included_eV": 2.98}}], "agreement_of_the_functionals": {"shifts_whose_sign_they_agree_on": 3, "shifts_whose_sign_they_disagree_on": 0, "their_mean_span": "0.21 eV, or 18% of the shifts' mean size"}, "clean_face's_top_atoms'_binding_energies_in_r²SCAN_eV": ["O bonded to H and 3 Zn, 0.0 Å deep: 534.63", "Zn bonded to 5 O, 1.1 Å deep: 1024.53", "Zn bonded to 4 O, 1.4 Å deep: 1024.38", "O bonded to 4 Zn, 1.7 Å deep: 533.29", "O bonded to 4 Zn, 2.1 Å deep: 533.06"], "structure": {"about": "In Å, with z along the outward normal. The atoms with lines are numbered, and the rest of the species and the slab's nearest atoms follow.", "cell_ang": [[11.174, 0.0, 0.0], [-5.587, 9.677, 0.0], [0.0, 0.0, 23.0]], "atoms": ["P1 0.00 0.00 0.00", "Zn2 0.08 -0.01 -2.44", "O3 2.51 -0.01 -0.76", "H 0.54 -1.08 0.72", "H 0.55 1.08 0.72", "H -1.28 0.01 0.63", "H 3.12 -0.01 -0.02", "O 1.08 -1.54 -3.04", "O 1.08 1.53 -3.04", "O -1.80 -0.01 -2.90", "Zn 2.87 -1.56 -2.15", "Zn 2.87 1.54 -2.15", "O 3.98 -0.01 -2.92", "H 1.66 -3.34 -0.07", "H 1.65 3.34 -0.07", "H -3.96 0.00 -0.13", "Zn -1.73 -0.01 -4.87", "O -3.79 -0.01 -1.07", "O 1.79 3.25 -1.02", "O 1.79 -3.26 -1.02", "O 0.11 -0.01 -5.61", "Zn 1.09 -1.60 -5.00", "Zn 1.09 1.59 -5.00", "Zn 0.27 3.20 -2.41", "Zn 0.27 -3.21 -2.41", "Zn -2.82 1.62 -2.22", "Zn -2.82 -1.64 -2.22"]}, "run_times": ["the ground state of a slab in VASP, in PBEsol and then r²SCAN and then HSE06, with its answer to a field (118 atoms): 1,320 s on 16 vCPUs (Intel Xeon).", "a core hole of a slab in VASP, in PBEsol and then r²SCAN and then HSE06, 3 runs (118 atoms): 824 to 2,277 s each on 16 vCPUs (AMD EPYC, Intel Xeon)."]}